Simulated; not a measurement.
{"formula": "Nb4InC2Sb", "space_group": "P-6m2", "property": "Bader charges", "method": {"name": "r²SCAN, with Bader's analysis of the density", "program": "our DFT code", "known_error": "In our tests on over 100 crystals, our DFT code's and VASP's mean charges of an element differed by 0.01 e in the median, and by about 0.3 e at most, in perchlorates, where our DFT code's match a calculation with all the electrons."}, "notes": ["Sites are numbered by element in the order of the structure's list, and are given only where an element's atoms differ by 0.05 e or more.", "A Bader charge is not an oxidation state: in a salt it's usually smaller, and in an alloy it also counts how the atoms share the space.", "Our own script averages the atoms' charges, and gives any maximum of the density on a bond between two like atoms of a non-metal or metalloid to those atoms.", "Electrons between the atoms, as in an electride, count as an atom's unless the density has a maximum there.", "The values leave out spin–orbit coupling."], "values": {"mean_charges_e": {"Nb": 1.29, "In": -0.57, "C": -1.89, "Sb": -0.79}, "charges_of_unlike_sites_e": {"Nb1": 1.32, "Nb2": 1.25}, "mean_basin_volumes_Å3": {"Nb": 13.9, "In": 24.1, "C": 11.8, "Sb": 23.8}}, "structure": {"cell": {"a": 3.274, "c": 13.698}, "sites": [["Nb", "2g", 0, 0, 0.3403], ["Nb", "2h", "1/3", "2/3", 0.1733], ["In", "1a", 0, 0, 0], ["C", "2i", "2/3", "1/3", 0.2557], ["Sb", "1d", "1/3", "2/3", 0.5]], "relaxed_in": "r²SCAN", "starting_structure": "a calculated one from the Open Quantum Materials Database"}, "ground_state": {"method": "r²SCAN", "program": "our DFT code", "energy_above_hull_meV_per_atom": 48, "magnetic_order": "none"}, "run_times": {"this_property": ["Our DFT code, r²SCAN single point with Bader charges (8 atoms, 900 k-points): 24 s on 4 vCPUs (AMD EPYC)."]}}